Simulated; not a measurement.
{"series": "the W 4f line of W that is bonded to eight W, one Al and one O at an interface, from that of the W electrode there, by the stack", "what_changes": "the stack, and the atom's own place and strain", "about": "These values are gathered from the members' own records, and the series may have further members that aren't given here. A pair of members is compared in the methods that have both. The methods disagree on it if two put it in opposite orders, each by more than any stated margin, and it's otherwise too close to tell if one is within that margin. Signs are counted likewise. A percentage is null where the mean size is within the margin. Agreement between methods doesn't show that they're right.", "quantities": [{"quantity": "its shift, in eV", "methods_and_checks": ["XPS binding energies by ΔSCF in VASP 6.6.1, with plane waves to 420 eV and PAW potentials, in the meta-GGA r²SCAN, the meta-GGA LAK and the GGA PBEsol, each self-consistent. A binding energy is the total energy with one core electron taken from one atom, less the ground state's, with the atoms held. The valence electrons relax about the hole. The hole is spherical and has no spin, and the other core electrons are frozen, so there are no multiplets, spin–orbit splittings, satellites or widths. The structures were relaxed beforehand in our DFT code's r²SCAN. The runs have the one k-point (¼, ¼, 0), 0.2 eV of Gaussian smearing and no spin. The electron goes to the Fermi level, so the cell stays neutral. The hole's periodic images are removed by this study's own model of a Gaussian charge between grounded plates, with the oxide's calculated optical permittivity. The metal's electrons screen the hole, partly on its own atom, whose gain is counted in the bands within about 1 eV of the Fermi level. Holes are made only in the metal and within about 5.5 Å of it, since in so small a cell a further one and its images can pull the oxide's conduction band down to the Fermi level. Each binding energy is calculated as a difference from the same line in a gas, and put on an absolute scale by the measured W 4f₇/₂ at 37.92 eV in W(CO)₆ (as given in Chen, Lawrence Berkeley Laboratory preprint LBL-11443, 1980). A shift uses no measured value. Against measurements, this study's HSE06 values (r²SCAN's at metals) were off on average by 0.32 eV (28.4%) in 55 shifts of atoms at interfaces or defects (with the right sign in 50 of the 51 of 0.3 eV or more), 0.33 eV (12.1%) in 16 shifts between layers (with the right sign in 16 of the 16 of 0.3 eV or more) and 0.42 eV (42% of a typical shift of 1 eV) in 38 lines counted from another element's or from a metal's Fermi level. Our marks are 25% with nine right signs in ten for each of the first two groups, and 0.5 eV for the third. By those, the first misses. Without GeO₂'s values, whose miss led us to change Ge's PAW file, the first group was 0.29 eV (26.6%) off, and the first misses. 49 more measured values have no calculated one. A measured peak's assignment to a bonding is itself often inferred, and some were measured on another shell, as Ga's and Ge's 3d. Of the shifts in the first two groups, W's 3 were 0.08 eV (22%) off, too small. As a test of the frozen core, HSE06's shifts between gas molecules were set against all-electron ΔSCF in PySCF: W 4f was, in one shift, 0.20 eV (5%) too large. Each value is one atom's, in one small model, and atoms of one bonding differ by a few tenths of an eV in a glass. The core is frozen but for the hole."], "members": [{"member": "W67 in a stack of amorphous Al₂O₃ between W(110) electrodes, in the electrode's outer plane at interface 1", "r²SCAN": 0.06, "LAK": 0.08, "PBEsol": 0.05}, {"member": "W73 in a stack of amorphous Al₂O₃ between W(110) electrodes with 6.2 more O per nm², in the electrode's outer plane at interface 1", "r²SCAN": -0.19, "LAK": -0.22, "PBEsol": -0.17}], "agreement": {"margin": 0.1, "all methods": {"on_each_member's_sign": {"agree": 1, "disagree": 0, "too_close_to_tell": 1}, "on_each_pair's_order": {"agree": 1, "disagree": 0}}, "LAK against r²SCAN": {"on_each_member's_sign": {"agree": 1, "disagree": 0, "too_close_to_tell": 1}, "on_each_pair's_order": {"agree": 1, "disagree": 0}, "mean_difference": -0.005, "mean_absolute_difference_as_percent_of_the_mean_size": 20.0, "mean_absolute_difference_in_changes_between_members_as_percent_of_their_mean_size": 20.0}, "PBEsol against r²SCAN": {"on_each_member's_sign": {"agree": 1, "disagree": 0, "too_close_to_tell": 1}, "on_each_pair's_order": {"agree": 1, "disagree": 0}, "mean_difference": 0.005, "mean_absolute_difference_as_percent_of_the_mean_size": 12.0, "mean_absolute_difference_in_changes_between_members_as_percent_of_their_mean_size": 12.0}}}]}